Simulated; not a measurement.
{"formula": "Nb2Pd5Pt5", "space_group": "C2/m", "property": "optical response and colour of a metal", "method": {"name": "r²SCAN", "program": "dft", "known_error": "In our tests on 21 metals, its reflectance near 633 nm missed the measured one by 4 percentage points in the median, but by 19 to 28 in copper, TiN and AuAl₂, and in an earlier test by 38 in VN."}, "notes": ["The spectrum is that of independent particles, without local fields or spin–orbit coupling. The free electrons' damping isn't calculated, but taken as 0.1 eV. The transitions between bands are smeared by 0.1 eV, and their lifetimes, which would smooth peaks and dips, are left out.", "A reflectance is a flat surface's at normal incidence, and the colour is that of its mirror reflection in daylight. They and ε are means over polarisations. The film is free-standing and has that mean ε, and the sunlight is AM1.5G. The sphere is far smaller than the wavelength, and a value for a range is a mean over photon energy.", "The lowest plasmon is taken as the first energy at which ε₁ rises through zero with an ε₂ under 2, or under 5 if that zero is sharp."], "structure": {"cell": {"a": 11.769, "b": 3.926, "c": 8.855, "beta": 115.78}, "sites": [["Nb", "4i", 0.0854, 0, 0.7544], ["Pd", "2a", 0, 0, 0], ["Pd", "4i", 0.1651, 0, 0.5017], ["Pd", "4i", 0.2544, 0, 0.2538], ["Pt", "2d", 0, 0.5, 0.5], ["Pt", "4i", 0.3327, 0, 0.9983], ["Pt", "4i", 0.4242, 0, 0.7493]], "relaxed_in": "r²SCAN", "starting_structure": "a calculated one from the Alexandria database"}, "values": {"unscreened_plasma_energy_of_free_electrons_eV": 2.76, "least_unscreened_plasma_energy_over_polarisations_eV": 2.46, "polarisation_of_plasmon_and_onset": "in the direction in which the crystal conducts best", "lowest_plasmon_eV": null, "interband_onset_eV": null, "reflectance_percent": {"450 nm": 65, "550 nm": 63, "633 nm": 63, "650 nm": 63}, "permittivity_at_633_nm": {"ε1": 0.52, "ε2": 37}, "interband_ε2": {"0.5 eV": 84, "0.75 eV": 67, "1 eV": 53, "1.25 eV": 48, "1.5 eV": 47, "2 eV": 37, "3 eV": 25, "5 eV": 6.5}, "colour_CIELAB": {"L*": 84, "a*": 0, "b*": -2, "C*": 2}, "sunlight_absorbed_by_an_opaque_piece_percent": 35, "daylight_through_a_10_nm_film_percent": 11, "width_of_hyperbolic_range_eV": 0.0, "absorption_of_a_small_sphere_in_water_um2_per_um3": {"400 to 700 nm": 8.2, "700 to 1350 nm": 2.8}, "mean_interband_ε2_from_800_to_2500_nm": 57}, "ground_state": {"method": "r²SCAN", "program": "dft", "energy_above_hull_meV_per_atom": 0, "magnetic_order": "none"}, "notes_on_the_results": {"notes": ["The free electrons' plasma energy is 2.76 eV (2.9 along b, 2.9 at 22° from c and 2.5 at 48° from a). The plasmon is given for light polarised in the direction in which the crystal conducts best. That polarisation's ε₁ first rises through zero at 0.51 eV, but with an ε₂ of 75 that is too damped to count as a plasmon. That polarisation has no plasmon up to 24 eV.", "For light polarised in the direction in which the crystal conducts best, the ε₂ of the transitions between bands is already over 1 at 0.3 eV, the lowest energy that is looked at, so no onset is given.", "At 633 nm, by axis, ε is −3.2 + 33i nearly perpendicular to the ab plane, 2.3 + 39i along b and 2.5 + 40i at 4° from a.", "The absorption of a small sphere of it in water has no strong, clear peak between 0.5 and 5 eV, but rises to 77 μm² per μm³ by 5 eV. The sphere's plasmon needs ε₁ near −3.5 and a small ε₂.", "From 1.56 eV to 2.44 eV, ε₁ is negative for one polarisation and positive for another, and that is the widest of several such stretches. But to count as hyperbolic it has to be larger in size than ε₂ in both, and no such range is 0.05 eV wide. Within that stretch it comes nearest at 1.71 eV, where ε is −5.5 + 43i perpendicular to the ab plane and 5.7 + 43i along b."]}, "run_times": {"this_property": ["r²SCAN single point with independent-particle optics (12 atoms, 400 k-points, 220 bands, k·p interpolation between the k-points): 2.1 min on 16 vCPUs (AMD EPYC)."]}}